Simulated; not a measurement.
{"formula": "Ba10Y5Cu15O33", "space_group": "P-1", "property": "magnetic ground state among collinear orders", "method": {"name": "r²SCAN", "program": "dft", "known_error": "On oxides and halides that come out as metals without a U in our tests, it told rightly whether a magnet has a net moment or is an antiferromagnet in 25 of 44, and gave moments to 32 of 38 that have no magnetic order. Its competing phases and elements may have used any of our builds. Put on one zero, their energies agreed within 0.13 meV per atom in nine of ten, but about one magnetic run in fifty ended in another state."}, "notes": ["The moments are spins alone, and a site's is that within a sphere whose radius is about 0.4 of its atom's shortest bond.", "A label such as Cu2 counts that element's sites, in the structure's order.", "r²SCAN binds monovalent Cu in oxides too weakly against divalent Cu and the metal, by about 0.1 eV for each Cu atom in our test against measurement. So it makes Cu₂O unstable against CuO and Cu, though the real one is stable.", "Without a U, r²SCAN can turn an insulating oxide or halide with moments into a metal.", "r²SCAN can give a metal moments that are too large, or that the real one lacks, and can choose the wrong order."], "caution": "Some of these results are doubtful; see the notes after them.", "structure": {"cell": {"a": 5.459, "b": 12.985, "c": 13.872, "alpha": 114.35, "beta": 100.33, "gamma": 90.43}, "sites": [["Ba", "2i", 0.0705, 0.3082, 0.1202], ["Ba", "2i", 0.147, 0.6917, 0.2735], ["Ba", "2i", 0.2677, 0.3082, 0.52], ["Ba", "2i", 0.3445, 0.6926, 0.6738], ["Ba", "2i", 0.4629, 0.3156, 0.9264], ["Y", "1a", 0, 0, 0], ["Y", "2i", 0.1998, 0.9997, 0.3998], ["Y", "2i", 0.4002, 0.0023, 0.8011], ["Cu", "1c", 0, 0.5, 0], ["Cu", "2i", 0.0721, 0.8604, 0.1441], ["Cu", "2i", 0.1256, 0.1356, 0.2537], ["Cu", "2i", 0.2104, 0.4999, 0.4046], ["Cu", "2i", 0.2713, 0.864, 0.5451], ["Cu", "2i", 0.3252, 0.1368, 0.6544], ["Cu", "2i", 0.4202, 0.5, 0.8062], ["Cu", "2i", 0.4706, 0.8634, 0.9449], ["O", "1h", 0.5, 0.5, 0.5], ["O", "2i", 0.024, 0.1206, 0.5483], ["O", "2i", 0.0321, 0.6577, 0.0632], ["O", "2i", 0.0755, 0.8796, 0.6518], ["O", "2i", 0.1235, 0.1214, 0.7486], ["O", "2i", 0.1433, 0.348, 0.332], ["O", "2i", 0.1765, 0.8809, 0.8521], ["O", "2i", 0.204, 0.6517, 0.4534], ["O", "2i", 0.2263, 0.1237, 0.9499], ["O", "2i", 0.2748, 0.8788, 0.0514], ["O", "2i", 0.2903, 0.4996, 0.0991], ["O", "2i", 0.3247, 0.1207, 0.1483], ["O", "2i", 0.3466, 0.3491, 0.7327], ["O", "2i", 0.3769, 0.8776, 0.2515], ["O", "2i", 0.4063, 0.6509, 0.8531], ["O", "2i", 0.4248, 0.1227, 0.3489], ["O", "2i", 0.4768, 0.8789, 0.4517]], "relaxed_in": "r²SCAN", "starting_structure": "a calculated one from the Materials Project"}, "values": {"magnetic_order": "antiferromagnetic", "kind_of_order_is_decided_in_this_method": true, "net_moment_μB_per_formula_unit": 0.0, "site_moments_μB": {"Cu2": [0.5, -0.5], "Cu3": [0.49, -0.49], "Cu4": [0.09, -0.09], "Cu5": [0.49, -0.49], "Cu6": [0.49, -0.49], "Cu8": [0.49, -0.49]}, "list_of_orders": [{"order": "spins opposed in all of the Cu8–Cu8 pairs at 3.31 Å, all of the Cu5–Cu6 pairs at 3.31 Å, all of the Cu2–Cu8 pairs at 3.80 Å, all of the Cu2–Cu6 pairs at 3.81 Å, all of the Cu3–Cu5 pairs at 3.82 Å, all of the Cu5–Cu6 pairs at 3.82 Å and all of the Cu6–Cu7 pairs at 4.21 Å", "energy_meV_per_magnetic_atom": -6.9}, {"order": "spins opposed in none of the Cu8–Cu8 pairs at 3.31 Å, none of the Cu5–Cu6 pairs at 3.31 Å, all of the Cu2–Cu8 pairs at 3.80 Å, all of the Cu2–Cu6 pairs at 3.81 Å, all of the Cu3–Cu5 pairs at 3.82 Å, all of the Cu5–Cu6 pairs at 3.82 Å and none of the Cu6–Cu7 pairs at 4.21 Å", "energy_meV_per_magnetic_atom": -1.9}, {"order": "spins opposed in all of the Cu8–Cu8 pairs at 3.31 Å, none of the Cu5–Cu6 pairs at 3.31 Å, all of the Cu2–Cu8 pairs at 3.80 Å, none of the Cu2–Cu6 pairs at 3.81 Å, all of the Cu3–Cu5 pairs at 3.82 Å, all of the Cu5–Cu6 pairs at 3.82 Å and half of the Cu6–Cu7 pairs at 4.21 Å", "energy_meV_per_magnetic_atom": -1.8}, {"order": "spins opposed in none of the Cu8–Cu8 pairs at 3.31 Å, all of the Cu5–Cu6 pairs at 3.31 Å, all of the Cu2–Cu8 pairs at 3.80 Å, none of the Cu2–Cu6 pairs at 3.81 Å, all of the Cu3–Cu5 pairs at 3.82 Å, all of the Cu5–Cu6 pairs at 3.82 Å and none of the Cu6–Cu7 pairs at 4.21 Å", "energy_meV_per_magnetic_atom": 0}]}, "ground_state": {"method": "r²SCAN", "program": "dft", "energy_above_hull_meV_per_atom": 10}, "notes_on_the_results": {"notes": ["By their coarse meshes of k-points, the list's energies can be several meV off.", "Spins are opposed in all of the Cu5–Cu6 pairs at 3.21 Å and in all of the Cu8–Cu8 pairs at 3.22 Å. The spins form alternating (0 1 −1) layers, 2.3 Å apart. The pairs that O bridges at over 140° are Cu–O–Cu at 3.82 to 3.91 Å (168 to 171°), all opposed.", "This is the lowest state found from 19 collinear starts. The list's distances and energies, per magnetic atom, are from rougher runs with fewer k-points, on the structure relaxed from parallel spins. The order that ends lowest has all of Cu8–Cu8 at 3.31 Å, all of Cu5–Cu6 at 3.31 Å, all of Cu2–Cu8 at 3.80 Å, all of Cu2–Cu6 at 3.81 Å, all of Cu3–Cu5 at 3.82 Å and all of Cu5–Cu6 at 3.82 Å opposed. With the two compared states relaxed and with the full k-points, this state lies 13.6 meV per magnetic atom below the state that parallel spins led to. Some spins of a parallel start turned over by themselves, so there is no relaxed parallel state to compare with. The list leaves out further states, from −1.3 up. The atoms that count as magnetic here are 2/3 of the Cu."]}}